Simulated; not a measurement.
{"reaction": "GeCl3(OMe) → GeHCl3 + HCHO", "what": "β-Hydride elimination from OMe in trichloro(methoxy)germane, in the gas", "ligands": {"OMe": "methoxo"}, "about": "Each species is calculated as one uncharged molecule in vacuum, in its lowest form found, whatever its form in a real solid, liquid or vapour. Molecules are chosen to fill series, and some have never been made.", "series": ["β-Hydride elimination from OMe in MCl3(OMe), in the gas", "β-Hydride elimination from X in GeCl3X, in the gas", "β-Hydride elimination from OMe in Ge(OMe)Z3, in the gas"], "method": {"program": "The DFT code, in Gaussian basis sets, with all electrons and scalar relativity (X2C).", "structures": "Shapes, conformers and spins were searched with the learned potential OrbMol-v2. The lowest few of each spin were then relaxed in PBE0-D3(BJ), which also gave the harmonic vibrations. That used x2c-TZVPPall on C and H, and the energies' basis on other atoms.", "energies": "Single points on those structures, each with a search for lower electronic states, in x2c-TZVPPall (quadruple zeta from K on) with added diffuse functions, and with no counterpoise correction. Open shells are unrestricted, and so is a singlet where that lowers it. Each species has the spin that is lowest in ωB97M-V, which is the main method. ωB97M(2) is a double hybrid.", "CCSD(T)": "On restricted Hartree–Fock orbitals, in x2c-TZVPPall, plus MP2's change on going to x2c-QZVPPall with added diffuse functions. Hf to Hg instead have cc-pwCVTZ-PP and cc-pwCVQZ-PP, with core potentials. The valence is correlated, with any shells just under it, and the rest is frozen. It isn't extrapolated to a complete basis.", "thermal_terms": "An ideal gas at 1 bar, of rigid rotors with PBE0-D3(BJ)'s unscaled harmonic vibrations. The entropy of modes under about 100 cm⁻¹ is damped by Grimme's formula. Only one conformer counts, so entropies and free energies of floppy molecules are rough. All the methods share these terms, and the spin–orbit shift.", "charges_and_bond_orders": "Intrinsic charges and spin populations come from the DFT code's own form of intrinsic atomic orbitals, and bond orders are Wiberg–Mayer indices in similar orbitals.", "spin_orbit_coupling": "Only degenerate radicals' first-order lowering is counted, from their PBE0 orbitals, or for a free atom from the DFT code's built-in PBE atom."}, "check_against_measurements": "This kind of step is unchecked, as the check had no such case. On 16 measured enthalpies of reductive elimination (of H2, CH4, SiH4 or a halogen, mostly from groups 13 and 14), ωB97M-V is off by a mean of 11 kJ/mol (3.7%), and passes the marks that were set beforehand.", "check_of_the_search": "Of 139 random reactions that were searched again, with 2.5 times the effort and other random starts, 0 of 263 species and 2 of 32 saddles came out over 4 kJ/mol lower. The largest fall in a barrier was 41 kJ/mol (13%). The reaction enthalpies moved by a mean of 0.1 kJ/mol (0.04%). That leaves out 1 whose repeat hadn't ended.", "products_less_reactants": {"enthalpy_at_298_K_kJ_per_mol": {"ωB97M-V": 120.8, "PBE0-D3(BJ)": 127.5, "r²SCAN-D4": 129.1, "ωB97M(2)": 123.5, "CCSD(T)": 121.3}, "agreement": "The 5 values agree on its sign. They span 8 kJ/mol, or 7% of ωB97M-V's.", "its_parts_kJ_per_mol": {"ωB97M-V electronic energy": 139.2, "spin–orbit shift": 0.0, "PBE0-D3(BJ) zero-point energy": -20.1, "heating to 298 K": 1.7}, "PBE0-D3(BJ)_entropy_at_298_K_J_per_mol_K": 149, "ωB97M-V_Gibbs_energy_at_1_bar_kJ_per_mol": {"298 K": 76, "500 K": 45, "700 K": 14}, "D3(BJ)_dispersion's_part_of_PBE0's_value_kJ_per_mol": 8.4}, "barrier": {"path": "One step, in the reactant's spin, in which a hydrogen moves from the ligand's β carbon to the centre, through a four-membered ring. No other mechanism was searched, and one may be faster.", "search": "It's the lowest found in 16 tries with the learned potential OrbMol-v2, refined in PBE0-D3(BJ). It was followed downhill to both sides in PBE0-D3(BJ) too.", "check_against_measurements": "This reaction counts as unchecked, as the check had too few cases like it. A check on 9 measured activation energies (of β-hydride elimination from alkyls of B, Al and Ga, and of the decay of SiH4, Si2H6 and GeH4) missed its marks, as only 5 gave a saddle in PBE0. With ωB97M-V added for such saddles, 9 of the same cases give one, and ωB97M-V is off by a mean of 10 kJ/mol (6.3%), and most on Si2H6, whose saddle lies under its products. Its changes between like molecules are 83% off, and too few are clear for a verdict.", "from_the_separate_reactants_to_the_saddle_without_tunnelling": {"enthalpy_at_298_K_kJ_per_mol": {"ωB97M-V": 293.5, "PBE0-D3(BJ)": 282.5, "r²SCAN-D4": 276.7, "ωB97M(2)": 300.1, "CCSD(T)": 301.0}, "agreement": "The 5 values agree on its sign. They span 24 kJ/mol, or 8% of ωB97M-V's.", "its_parts_kJ_per_mol": {"ωB97M-V electronic energy": 310.7, "spin–orbit shift": 0.0, "PBE0-D3(BJ) zero-point energy": -16.0, "heating to 298 K": -1.3}, "PBE0-D3(BJ)_entropy_at_298_K_J_per_mol_K": -11, "ωB97M-V_Gibbs_energy_at_1_bar_kJ_per_mol": {"298 K": 297, "500 K": 299, "700 K": 301}, "D3(BJ)_dispersion's_part_of_PBE0's_value_kJ_per_mol": -1.2}, "saddle_in_PBE0-D3(BJ)": {"imaginary_wavenumber_cm⁻¹": 644, "breaking": [{"bond": "C–H", "length_Å": 1.487, "order": 0.36}, {"bond": "Ge–O", "length_Å": 2.106, "order": 0.28}], "forming": [{"bond": "Ge–H", "length_Å": 1.663, "order": 0.44}], "moving_hydrogen's_intrinsic_charge_e": -0.04, "centre's_intrinsic_charge_e": 1.09, "atoms_Å": "Ge 0.000 0.000 0.000; Cl -1.556 0.194 -1.412; Cl -0.166 1.907 1.059; Cl 2.044 0.026 -0.543; C -0.141 -2.150 0.871; O -0.058 -2.066 -0.404; H 0.769 -2.274 1.481; H -0.368 -0.786 1.418; H -1.052 -2.556 1.340"}}, "rates": {"method": "Transition-state theory for this one path, with no tunnelling or recrossing. It's capped where the step or its reverse would outrun the collisions of hard spheres 5 Å across. It's the forward rate alone, in the high-pressure limit, so a small molecule at a reactor's pressure can be far slower, and a surface far faster. The rates aren't checked against measurements, and an error of 10 kJ/mol changes one 8-fold at 300 °C. The methods share their entropies, whose error can be tenfold too, and isn't in the spread.", "200 °C": {"log10_of_the_rate_per_s": {"ωB97M-V": -20.0, "PBE0-D3(BJ)": -18.7, "r²SCAN-D4": -18.1, "ωB97M(2)": -20.7, "CCSD(T)": -20.8}, "spread_across_methods_in_powers_of_ten": 2.7, "in_ωB97M-V": {"set_by": "the saddle", "ΔH_kJ_per_mol": 293, "log10_of_the_prefactor_of_exp(−ΔH/RT)_per_s": 12.4}}, "300 °C": {"log10_of_the_rate_per_s": {"ωB97M-V": -14.2, "PBE0-D3(BJ)": -13.2, "r²SCAN-D4": -12.7, "ωB97M(2)": -14.8, "CCSD(T)": -14.9}, "spread_across_methods_in_powers_of_ten": 2.2, "in_ωB97M-V": {"set_by": "the saddle", "ΔH_kJ_per_mol": 293, "log10_of_the_prefactor_of_exp(−ΔH/RT)_per_s": 12.5}}, "400 °C": {"log10_of_the_rate_per_s": {"ωB97M-V": -10.2, "PBE0-D3(BJ)": -9.3, "r²SCAN-D4": -8.9, "ωB97M(2)": -10.7, "CCSD(T)": -10.7}, "spread_across_methods_in_powers_of_ten": 1.9, "in_ωB97M-V": {"set_by": "the saddle", "ΔH_kJ_per_mol": 293, "log10_of_the_prefactor_of_exp(−ΔH/RT)_per_s": 12.6}}}, "species": [{"species": "GeCl3(OMe)", "name": "trichloro(methoxy)germane", "formula": "CH3Cl3GeO", "spin": "singlet", "starts_relaxed": {"by the learned potential": 16, "by DFT, until clearly higher": 2}, "in_PBE0-D3(BJ)": {"bonds_to_the_centre": [{"ligand": "Cl", "count": 1, "distances_Å": {"Ge–Cl": 2.105}, "bond_order": 0.92, "relaxed_force_constant_N_per_m": 286, "ligand's_intrinsic_charge_e": -0.26}, {"ligand": "Cl", "count": 2, "distances_Å": {"Ge–Cl": 2.124}, "bond_order": 0.87, "relaxed_force_constant_N_per_m": 262, "ligand's_intrinsic_charge_e": -0.29}, {"ligand": "OMe", "count": 1, "distances_Å": {"Ge–O": 1.738}, "bond_order": 0.81, "relaxed_force_constant_N_per_m": 429, "ligand's_intrinsic_charge_e": -0.37}], "angles_degrees": {"Cl–Ge–Cl": [108, 110], "Cl–Ge–O": [107, 111]}, "centre's_charge_e": {"intrinsic": 1.2, "Bader": 2.12}, "dipole_moment_D": 1.65, "highest_filled_level_eV": -8.97, "orbital_gap_eV": 7.07, "zero_point_energy_kJ_per_mol": 122.4, "entropy_at_298_K_J_per_mol_K": 399, "strongest_harmonic_infrared_bands_[cm⁻¹,km/mol]": [[443, 93], [464, 95], [676, 62], [1094, 200], [3032, 41]], "atoms_Å": "Ge 0.000 0.000 0.000; Cl -1.016 0.434 -1.792; Cl -0.327 1.535 1.431; Cl 2.091 -0.141 -0.346; C -0.118 -2.055 1.787; O -0.626 -1.515 0.575; H 0.954 -2.259 1.714; H -0.303 -1.385 2.631; H -0.645 -2.992 1.957"}}, {"species": "GeHCl3", "name": "trichlorogermane", "formula": "HCl3Ge", "spin": "singlet", "starts_relaxed": {"by the learned potential": 16, "by DFT, until clearly higher": 3}, "in_PBE0-D3(BJ)": {"bonds_to_the_centre": [{"ligand": "H", "count": 1, "distances_Å": {"Ge–H": 1.516}, "bond_order": 0.87, "relaxed_force_constant_N_per_m": 286, "ligand's_intrinsic_charge_e": -0.07}, {"ligand": "Cl", "count": 3, "distances_Å": {"Ge–Cl": 2.123}, "bond_order": 0.9, "relaxed_force_constant_N_per_m": 267, "ligand's_intrinsic_charge_e": -0.28}], "angles_degrees": {"Cl–Ge–Cl": [108], "Cl–Ge–H": [110, 111]}, "centre's_charge_e": {"intrinsic": 0.92, "Bader": 1.84}, "dipole_moment_D": 1.48, "highest_filled_level_eV": -9.39, "orbital_gap_eV": 7.68, "zero_point_energy_kJ_per_mol": 32.2, "entropy_at_298_K_J_per_mol_K": 329, "strongest_harmonic_infrared_bands_[cm⁻¹,km/mol]": [[178, 7], [416, 12], [444, 189], [702, 101], [2209, 36]], "atoms_Å": "Ge 0.000 0.000 0.000; H 1.104 -0.833 -0.620; Cl 0.609 2.025 0.188; Cl -0.490 -0.735 1.931; Cl -1.747 -0.065 -1.206"}}, {"species": "HCHO", "name": "formaldehyde", "formula": "CH2O", "smiles": "C=O", "spin": "singlet"}], "run_times": ["search over shapes, conformers and spins, with the learned potential OrbMol-v2, 3 runs (4 to 9 atoms): 12 to 20 s each on 4 vCPUs (AMD EPYC, Intel Xeon).", "PBE0-D3(BJ) relaxations and vibrations, in the DFT code, 3 runs (4 to 9 atoms): 8 to 348 s each on 4 vCPUs (AMD EPYC).", "single points in four functionals, with PBE0's charges and bond orders, in the DFT code, 4 runs (4 to 9 atoms): 11 to 99 s each on 4 vCPUs (AMD EPYC).", "CCSD(T) in a triple-zeta basis, and MP2 in a quadruple-zeta one, in the DFT code, 2 runs (9 atoms): 47 to 67 s each on 16 vCPUs (AMD EPYC).", "CCSD(T) in a triple-zeta basis, and MP2 in a quadruple-zeta one, in the DFT code (5 atoms): 20 s on 8 vCPUs (AMD EPYC).", "CCSD(T) in a triple-zeta basis, and MP2 in a quadruple-zeta one, in the DFT code (4 atoms): 4 s on 4 vCPUs (AMD EPYC).", "search for the saddle point, with the learned potential OrbMol-v2 (9 atoms): 99 s on 4 vCPUs (AMD EPYC).", "PBE0-D3(BJ) saddle search and vibrations, in the DFT code (9 atoms): 665 s on 4 vCPUs (AMD EPYC)."]}